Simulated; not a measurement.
{"formula": "LaGaO3", "space_group": "Pnma", "property": "how the gap and the moments change with volume and pressure", "method": {"name": "a calculation under pressure, starting from the crystal as relaxed in LAK", "program": "VASP 6.6.1", "run_in": "LAK", "as_run": ["VASP calculated the response to pressure, in LAK."], "in_general": "The crystal is held at 2% less and more volume, or 1% if its gap is narrow, with its shape and atoms relaxed, in the ground state's own method and magnetic order. The gap is that method's own, and not a hybrid's. No slope counts where the two sides differ widely, as when another band edge or spin state takes over. Our DFT code or VASP gives each cell's forces, stress, moments and levels. Our DFT code relaxes the atoms, and our own scripts do so for VASP, whose stress they correct for its cutoff. They also choose the cells and take differences."}, "values": {"gap's_slope_with_the_logarithm_of_the_volume_in_eV": -11.09, "gap's_slope_with_pressure_in_meV_per_GPa": 64.4, "least_direct_gap's_slope_with_the_logarithm_of_the_volume_in_eV": -10.65, "growth_of_the_moments_for_1%_more_volume_in_%": null, "bulk_modulus_under_hydrostatic_pressure_in_GPa": 172}, "structure": {"cell": {"a": 5.561, "b": 7.875, "c": 5.569}, "sites": [["La", "4c", 0.0221, 0.25, 0.4945], ["Ga", "4a", 0, 0, 0], ["O", "4c", -0.0103, 0.25, 0.9283], ["O", "8d", 0.223, 0.5383, 0.7237]], "relaxed_in": "LAK", "starting_structure": "a measured one from the Crystallography Open Database"}, "notes_on_the_results": {"notes": ["VASP calculated the response to pressure, in LAK.", "Under pressure: with 2% less and more volume (steps of 0.02 in ln V), and the shape and atoms relaxed, the pressure changes by +3.65 and −3.24 GPa, which is a bulk modulus of 172 GPa. Each 1% of volume changes a by 0.37%, b by 0.38% and c by 0.25%.", "The LAK gap changes by +222 meV when squeezed and by −222 meV when stretched, so dE/d ln V is −11.09 eV and dE/dP is 64.4 meV per GPa.", "The least direct gap changes by +203 meV when squeezed and by −223 meV when stretched, so its dE/d ln V is −10.65 eV and its dE/dP is 61.9 meV per GPa."]}, "run_times": {"this_calculation": ["The learned potential PET-OMat, finite-difference Hessian to precondition DFT's relaxation, 8 runs (20 atoms): 9 to 13 s each on 4 vCPUs, summing to 85 s.", "VASP, LAK relaxation in a fixed cell, 8 runs (20 atoms, 150 k-points): from 16 min to 2.3 h (both of those: 3 steps) on 16 vCPUs, summing to 6.3 h.", "VASP, LAK single point with band energies, 3 runs (20 atoms, 36 k-points): from 6.7 min to 21 min (both of those: bands at 41 k-points) on 16 vCPUs, summing to 36 min.", "Together these used 110 vCPU-hours."]}}